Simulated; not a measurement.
{"film": "amorphous InGaZnO₄ of low density (5.53 g/cm³)", "defect": "one N in place of an O", "series": "N atoms in place of O in amorphous InGaZnO₄ of low density (5.53 g/cm³), from site to site", "method": "Plane-wave PAW DFT in our DFT code, at the one k-point (¼, ¼, ¼) and at the film's own fixed lattice. r²SCAN found the structures, with the middle of a smooth cutoff at 330 eV in the searches and then at 540 eV. HSE06, DD-PBE0 and HISS are single points at those structures, at 510 eV. DD-PBE0 has 1/ε∞ = 0.292 of exact exchange, by the film's calculated ε∞, and HISS is a double range-separated hybrid. An even number of electrons was relaxed without spin, and then tested for a lower magnetic state in r²SCAN, but not in the hybrids. \"HSE06, relaxed\" is no single point, but has each structure converged again in HSE06. At each charge DFT relaxed starting structures about the site. Where a first round of those gave a form of the wanted sort, with an even number of electrons, a learned potential proposed more. The lowest form of that sort was taken, which needn't be the lowest in the cell. Where hops were searched, it then settled, step by step, into any lower minimum that it reaches with its charge kept, either over less than 0.2 eV or, if that minimum is no hop away, by a way no higher than its lowest hop. The film wasn't annealed about it. At −1 it's the ion N³⁻ at the chosen O's site, or within 2.5 Å of it. At 0 that N has one hole, and at +1 it's bonded to a neighbouring O, wherever the two then lie. A lone N with two holes, or one that is bonded to several O, wasn't searched. A single hole counts as trapped if two atoms have at least 0.45 of its spin in r²SCAN, by Hirshfeld's moments. r²SCAN tends to spread a hole, and to distort the film too little about it. It may find none where a hybrid would, and the hybrids' single points may bind one too weakly. That, or a missed form, would make the correlation energy U too low. A formation energy has the Fermi level at the same method's conduction edge, counts N from ½N₂ and O from ½O₂ at rest, and has Kumagai and Oba's correction for a charge's images. A level (q/q′) is the Fermi level at which those charges' lowest forms tie. Unless they say otherwise, levels are counted from the same method's conduction edge in the perfect cell, with its atoms at rest, so a positive one is in the band. The valence edge is that cell's highest filled level, and a level under it means that the holes would rather be in the band. Two charges' forms may lie at different places, and what is calculated from both then includes the energy of that move. The edges are from a 2×2×2 mesh through Γ. Electrons that spread over more than a quarter of the atoms are the band's, and give no value. Atoms' charges and spins, lengths and harmonic wavenumbers are r²SCAN's, the last with all but the defect's own atoms held. A free energy adds the ideal gases, those atoms' modes and an O₂'s spin states, less the chosen O's three modes for each O of the film that those atoms include or replace, and no other change in the film's vibrations or edges. To see whether the glass itself had relaxed, each of r²SCAN's forms was undone and relaxed, which can miss a gain. A form one hop away wasn't, and may include one. It's the end of a hop that was recorded, and others may end lower. In, Ga and Zn count as bonded to O, F or N within 2.65, 2.35 and 2.5 Å, and to Cl within 0.35 more. Two anions are bonded within 2.1 Å, or 2.3 with Cl. A metal's count of O leaves out an added O₂. Its bond to O is broken or made if it passes that length by 0.15 Å on both sides. Coordinates are in Å from the middle of the defect's anions, or from the O that has most of a lone hole, as are a form's distances to the chosen site and to other forms. The film's change leaves out any atom that is added or taken out, with its bonds.", "film's_making": "The film is modelled by 8 cubic, periodic and stoichiometric cells of 168 atoms, with no surface and no hydrogen of their own. A learned potential cooled each from a melt, at 10 K/ps from 1,900 to 700 K, in a swollen box that it then released, which left it less dense, with wider voids. r²SCAN relaxed the cells to zero pressure, though a cube keeps a shear stress of about 1 GPa, and aged them: it put a vacancy (neutral, and +2) or a proton at each O, or a hydride beside each metal atom, relaxed, undid that and relaxed again, and kept any form that was over 0.04 eV lower with no O–O or metal–metal bond. A wider search can still find lower ones. A sputtered or ALD film isn't made so, and its structure may differ.", "known_errors": "At 30 sites of ten such defects in three compositions, r²SCAN's search was repeated with up to twice the starts and other random shakes. Of their 55 forms, 51 kept their energy within 0.05 eV. The other four differed by 0.3 to 0.5 eV (20 to 35% of r²SCAN's mean gap), two each way, so a search can miss a lower form. In cells four times as large, relaxed again in r²SCAN at the lower cutoff and with no new search, 55 formation energies moved by 0.13 eV, and 39 levels by 0.12 (root mean squares; both about 9% of that gap). Those of charged added O, of two holes and of two trapped electrons moved by up to 0.5. At the same structures, 16 r²SCAN levels differed in VASP by 0.04 eV, and 47 formation energies by 0.08 (root mean squares; 3 and 6% of that gap). From each method's conduction edge, 27 two-electron levels of added O, and of N, F or Cl in an O's place, lay on average 0.60 eV higher in r²SCAN than in the RPA with G₀W₀'s edge, and 0.42 higher in HSE06 (20 and 14% of G₀W₀'s gap). DD-PBE0's and HISS's differed from the RPA's by 2 and 4% of it (root mean squares).", "lab_check": "No energy or level of this defect in an amorphous film was compared with a measurement, so those and their trends with composition are unchecked. In crystals, the enthalpies of making Zn₃N₂, GaN and InN from their metals' oxides and N₂, with O₂ given off, were compared with measured ones, at 298 K and with r²SCAN's harmonic modes. HSE06's were 8% too low (0.39 eV for each N; a root mean square), which misses our bar of 0.2 eV, DD-PBE0's 8%, r²SCAN's 6% and HISS's 3%. HSE06's changes between metals were off by 22% of the measured changes, within our bar of 50%. In crystalline ZnO, the (0/−1) level's depth under the conduction edge was compared with a measured optical threshold. HSE06's was 45% too shallow (0.95 eV), which misses our bar of 0.3 eV, r²SCAN's 72%, DD-PBE0's 30% and HISS's 27%, though a threshold can overstate a level's depth. There HSE06 puts most of the neutral form's hole on N, as is observed. The level's change between oxides is unchecked. HSE06's gap of amorphous InGaZnO₄ is 21% under measured ones, and DD-PBE0's and HISS's are 8 to 9% over.", "cell": {"atoms": "In24 Ga24 Zn24 O96", "side_Å": 13.13, "film's_density_g/cm³": 5.53}, "site": "cell 3, site 93 (InZn2), an O that was chosen at random, apart from its cell's others", "that_O_in_the_perfect_film": {"its_metals_(and_how_many_O_each_has)": "Zn at 1.84 Å (4 O), Zn at 1.87 Å (4 O), In at 2.11 Å (5 O)", "Bader_charge_e": -1.27, "electron's_potential_energy_over_the_mean_at_O_eV": 0.32, "atoms_within_3.5_Å_of_it_xyz": "O 0.00 0.00 0.00; Zn -0.98 1.54 -0.19; Zn 1.31 0.08 1.33; In -0.75 -1.96 -0.21; O 1.23 -2.18 -1.17; Ga 1.83 -0.77 -2.23; O -1.44 1.39 -2.23; O -2.02 -1.94 1.40; O 1.90 1.11 -2.27; O 0.42 3.09 -0.57; O 1.94 -1.74 1.81; O 0.29 -0.25 3.18; Zn 2.34 2.23 -0.66; O 2.88 1.32 1.02; O -2.34 -1.97 -1.64"}, "cell's_gap_eV": {"r²SCAN": 1.5, "HSE06": 2.61, "DD-PBE0": 3.72, "HISS": 3.56, "HSE06, relaxed": 2.78}, "calculated_static_permittivity_in_the_correction": 11.0, "charges": [{"charge": "+1", "starting_structures": "42", "it_is": "N bonded to an O", "bonds": ["O–N at 1.500 Å"], "its_anions": [{"atom": "O", "its_metals_(and_how_many_O_each_has)": "In at 2.17 Å (5 O), In at 2.24 Å (6 O)", "Bader_charge_e": -0.88}, {"atom": "N", "its_metals_(and_how_many_O_each_has)": "Zn at 1.86 Å (2 O), Zn at 1.88 Å (3 O), In at 2.16 Å (4 O)", "Bader_charge_e": -0.85}], "from_the_chosen_site_Å": 2.1, "film's_change": {"furthest_move": "Zn by 1.68 Å", "move_over_0.5_Å": "3 Zn, 2 In and 3 O", "bonds_broken": "2 In–O, 1 Ga–O and 2 Zn–O", "bonds_made": "3 In–O and 3 Zn–O"}, "atoms_within_3.5_Å_xyz": "O -0.40 -0.44 0.46; N 0.40 0.44 -0.46; Zn 1.99 0.66 0.48; Zn -0.81 1.70 -1.16; In 0.86 -1.19 -1.80; In 0.01 -0.51 2.59; In -2.62 -0.24 0.59; O -1.01 -0.79 -2.71; O 1.74 0.80 2.46; O -2.80 0.93 -1.21; O -2.21 1.59 1.69; O -1.91 -1.33 2.23; O 1.32 -2.89 -0.63", "its_own_atoms'_wavenumbers_cm⁻¹": [841, 758, 538, 421, 332, 267], "highest_filled_Kohn–Sham_level,_where_it's_over_the_valence_edge_and_lies_at_the_defect,_from_the_conduction_edge_eV": {"r²SCAN": -1.24, "HSE06": -2.24, "DD-PBE0": -3.32, "HISS": -3.09, "HSE06, relaxed": -2.17}, "formation_energy_eV": {"r²SCAN": 4.94, "HSE06": 5.1, "DD-PBE0": 5.57, "HISS": 5.69, "HSE06, relaxed": 5.15}, "of_which_the_images'_correction_in_r²SCAN_eV": 0.13, "to_add_for_a_free_energy_eV": {"against": "1 bar of N₂ and 0.2 bar of O₂"}}, {"charge": "0", "starting_structures": "7, of which 1 shared their charge with a band, or had no bond to hold it", "its_anions": [{"atom": "N", "its_metals_(and_how_many_O_each_has)": "Zn at 1.85 Å (3 O), Zn at 1.88 Å (3 O), In at 2.14 Å (4 O)", "Bader_charge_e": -1.11, "spin": 0.78}], "atoms_with_at_least_0.1_of_the_hole's_spin": [{"atom": "N", "its_metals_(and_how_many_O_each_has)": "Zn at 1.85 Å (3 O), Zn at 1.88 Å (3 O), In at 2.14 Å (4 O)", "Bader_charge_e": -1.11, "spin": 0.78, "is_the_defect's_own_atom": true}], "from_the_chosen_site_Å": 0.27, "film's_change": {"furthest_move": "O by 0.44 Å", "bonds_made": "1 Zn–O"}, "atoms_within_3.5_Å_xyz": "N 0.00 0.00 0.00; Zn -0.89 1.57 -0.42; Zn 1.54 0.09 1.08; In -0.67 -1.99 -0.42; O 1.37 -2.13 -1.40; O 0.41 -0.30 2.96; O -1.94 -2.05 1.20; O -1.30 1.40 -2.46; O 2.26 -1.67 1.62; O 0.53 3.12 -0.83; Ga 1.96 -0.78 -2.53; O 2.00 1.10 -2.48; O 3.06 1.36 0.75; Zn 2.47 2.27 -0.89; O -2.72 2.15 -0.06", "formation_energy_eV": {"r²SCAN": 4.33, "HSE06": 4.42, "DD-PBE0": 4.41, "HISS": 4.45, "HSE06, relaxed": 4.43}}, {"charge": "−1", "starting_structures": "25", "it_is": "a nitride ion", "its_anions": [{"atom": "N", "its_metals_(and_how_many_O_each_has)": "Zn at 1.87 Å (3 O), Zn at 1.92 Å (3 O), Ga at 1.96 Å (3 O), In at 2.13 Å (4 O)", "Bader_charge_e": -1.54}], "from_the_chosen_site_Å": 0.36, "film's_change": {"furthest_move": "Ga by 0.69 Å", "move_over_0.5_Å": "1 Ga", "bonds_broken": "1 Ga–O", "bonds_made": "1 Zn–O"}, "atoms_within_3.5_Å_xyz": "N 0.00 0.00 0.00; Zn -1.11 1.50 0.04; Zn 1.16 0.14 1.52; Ga 1.15 -0.42 -1.53; In -0.96 -1.90 0.10; O 1.20 -2.20 -0.93; O 1.73 1.32 -1.96; O -1.61 1.55 -2.02; O 0.03 -0.68 -3.19; Zn 2.16 2.44 -0.32; O 0.24 3.26 -0.31; O 1.96 -1.58 2.11; O 2.72 1.49 1.30; O -2.24 -1.87 1.70; O 0.10 -0.17 3.39; O -2.56 -1.87 -1.34", "its_own_atoms'_wavenumbers_cm⁻¹": [698, 574, 526], "highest_filled_Kohn–Sham_level,_where_it's_over_the_valence_edge_and_lies_at_the_defect,_from_the_conduction_edge_eV": {"r²SCAN": -1.11, "HSE06": -2.1, "DD-PBE0": -3.17, "HISS": -2.91, "HSE06, relaxed": -2.24}, "formation_energy_eV": {"r²SCAN": 3.96, "HSE06": 3.71, "DD-PBE0": 3.27, "HISS": 3.5, "HSE06, relaxed": 3.67}, "of_which_the_images'_correction_in_r²SCAN_eV": 0.12, "to_add_for_a_free_energy_eV": {"against": "1 bar of N₂ and 0.2 bar of O₂"}}], "between_the_charges'_forms_in_r²SCAN_Å": {"+1 and 0": 1.9, "+1 and −1": 2.3, "0 and −1": 0.6}, "levels_from_the_conduction_edge_eV": {"(+1/−1)": {"r²SCAN": -0.49, "HSE06": -0.69, "DD-PBE0": -1.15, "HISS": -1.09, "HSE06, relaxed": -0.74}, "(+1/0)": {"r²SCAN": -0.6, "HSE06": -0.68, "DD-PBE0": -1.16, "HISS": -1.25, "HSE06, relaxed": -0.71}, "(0/−1)": {"r²SCAN": -0.38, "HSE06": -0.71, "DD-PBE0": -1.14, "HISS": -0.94, "HSE06, relaxed": -0.76}}, "those_levels_over_the_valence_edge_eV": {"(+1/−1)": {"r²SCAN": 1.01, "HSE06": 1.92, "DD-PBE0": 2.57, "HISS": 2.46, "HSE06, relaxed": 2.04}, "(+1/0)": {"r²SCAN": 0.89, "HSE06": 1.93, "DD-PBE0": 2.56, "HISS": 2.31, "HSE06, relaxed": 2.06}, "(0/−1)": {"r²SCAN": 1.12, "HSE06": 1.9, "DD-PBE0": 2.58, "HISS": 2.62, "HSE06, relaxed": 2.01}}, "correlation_energy_U,_the_second_electron's_level_less_the_first's_eV": {"r²SCAN": 0.23, "HSE06": -0.03, "DD-PBE0": 0.02, "HISS": 0.3, "HSE06, relaxed": -0.05}, "stablest_of_these_charges_at_the_conduction_edge,_before_any_hop": {"r²SCAN": "−1", "HSE06": "−1", "DD-PBE0": "−1", "HISS": "−1", "HSE06, relaxed": "−1"}, "those_methods_agree_on_it": true, "repeats": [{"method": "r²SCAN in VASP 6.6.1, with its usual PAW potentials (In_d, Ga_d, Zn, O and N), at 600 eV and at the same k-point and structures. Where a filled level lies within 0.5 eV of the conduction edge, the lower of a singlet and a triplet is taken. A charged cell's PBEsol start warns of BRMIX, as it begins from neutral atoms. The gases, the alignment, the gap and the edge are VASP's own, the last two from a run at Γ alone.", "cell's_gap_eV": 1.47, "formation_energy_by_charge_eV": {"+1": 4.97, "−1": 3.95}, "level_(+1/−1)_from_the_conduction_edge_eV": -0.51}], "notes": ["HSE06's relaxation of the perfect film moved an atom by 0.6 Å, so its formation energies may include a change of the film's own."], "note_on_the_runs": "A run of rough relaxations has up to four, with the time of all and the steps of the longest.", "run_times": ["rough r²SCAN relaxations of a search, in our DFT code, 35 runs (168 atoms): 101 to 2,692 s each on 4 vCPUs (AMD EPYC, Intel Xeon).", "relaxations with a learned potential, and not DFT, 2 runs (168 atoms): 5 to 7 s each on one shared H100.", "r²SCAN relaxation and single point, in our DFT code, 4 runs (168 atoms): 216 to 563 s each on 8 vCPUs (AMD EPYC, Intel Xeon).", "single points in HSE06, DD-PBE0, HISS, with the search for lower states, in our DFT code, 3 runs (168 atoms): 49 to 96 s each on one H100.", "HSE06 relaxation and single point, in our DFT code, 3 runs (168 atoms): 27 to 45 s each on one H100.", "r²SCAN force constants by finite differences, in our DFT code, 3 runs (168 atoms): 300 to 448 s each on 8 vCPUs (AMD EPYC, Intel Xeon).", "the molecule N₂ in each method, with its modes, in our DFT code (2 atoms): 175 s on 8 vCPUs (AMD EPYC).", "the molecule O₂ in each method, in our DFT code (2 atoms): 229 s on 8 vCPUs (AMD EPYC).", "rough r²SCAN relaxations of a search, in our DFT code (168 atoms): 63 s on 8 vCPUs (AMD EPYC).", "single points in HSE06, DD-PBE0, HISS, with the search for lower states, in our DFT code (168 atoms): 55 s on one H200.", "HSE06 relaxation and single point, in our DFT code (168 atoms): 26 s on one H200.", "single points in r²SCAN, HSE06, DD-PBE0, HISS, with the search for lower states, in our DFT code (168 atoms): 135 s on one H200.", "single points in HSE06, with the search for lower states, in our DFT code (168 atoms): 38 s on one H200."]}